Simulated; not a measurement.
{"fragment": "O", "formula": "O", "covered_by": "O*, 12 in the cell, or 7.5 a nm²", "face": "Ru(0001)", "about": "Part of a network of reactions for the thermal atomic layer deposition of Ru on itself. The slab was cut from the crystal at rev-vdW-DF2's lattice (a = 2.711, c = 4.276 Å), and is 6.4 Å thick, with its lowest 50% of atoms held. In rev-vdW-DF2's tests of this slab with Cl, CO and an adatom, a finer k-mesh than the energies' moved an energy of adsorption by up to 0.01 eV (0.5%), a wider cell (where the site was the same) by 0.01 eV (0.6%), and more held layers by 0.07 eV (3.3%), where the percentages are of those energies' mean size.", "method": "Plane-wave PAW DFT in our DFT code. rev-vdW-DF2 made the structures and vibrations, from starts that learned potentials proposed, and r²SCAN+rVV10, optB88-vdW and RPBE are single points on those structures. optB88-vdW is close kin to rev-vdW-DF2, so their agreement shows little. RPBE has no dispersion, so it binds large fragments too weakly, to the slab and to each other. A star marks what is adsorbed. Energies are electronic, with no zero-point energy unless they say so. PET-MAD ran with D3 dispersion. The slab is Ru100, with its lowest 50 atoms held, in a cell of 1.59 nm² by 20 Å, with a dipole correction. Its k-mesh is 2×2 shifted for structures and 3×3 shifted for energies, which are extrapolated from a Gaussian smearing of 0.2 eV. Each energy had a search for lower electronic states. rev-vdW-DF2's also tested for a magnet, and the other methods have spin only where it found one. In a bond or a structure the slab's atoms are marked (s) and the layer's (l), and z is from the slab's highest atom under the layer alone. Atoms count as bonded within 1.22 times the sum of their covalent radii plus 0.1 Å, and hollows of different stacking aren't told apart. Wavenumbers are with the slab held still, so by the reduced mass the stretch of a bond to one of its atoms is too low, by up to about half where that atom is much the lighter. The layer is held still too, so the stretch of a heavy atom's bond to one of its light atoms can be several times too low. The layer's copies are spectators, and whatever the equation names is added to them. Every structure has that same count, which stay whole on the slab but are arranged anew, and its energy is taken against the layer alone, as its own search arranged it, which needn't be the lowest way. What is added can squeeze the spectators into the rest of a small cell, which can cost more than on a wide face at this coverage. Only a metal atom that is added, bare or in a complex, may bond to spectators, and not if one of its ligands is their like. Any other bond to one counts as another species, and so as another step. Whether such a layer would form, or last at a process's temperature, isn't tested here.", "the_layer_alone_in_rev-vdW-DF2": {"copies_by_their_bonds": {"O to 3 Ru": 12}}, "known_errors": ["Against 9 binding energies of H, O and small molecules on Ru, Rh and Ir, derived from measurements, the mean absolute error was 0.33 eV (29% of the mean size) in rev-vdW-DF2, 0.49 (43%) in r²SCAN+rVV10, 0.33 (29%) in optB88-vdW and 0.29 (25%) in RPBE. In rev-vdW-DF2, all of them were too strong. RPBE's error is mostly that of NH₃ and two alkanes, which it binds too weakly or not at all. In rev-vdW-DF2, 7 differences between them of over 0.2 eV (0.61 on average) were 25% off, and 100% had the right sign. So rev-vdW-DF2 missed our pass mark (0.2 eV and 25%, with differences under 50% off and 85% right in sign). Trends between faces are barely tested. No measured case had a halogen, a precursor or a large ligand, or was on Mo or a compound.", "That check is of clean faces. Among spectators only two values were checked, water's binding among O on Ru and CO's barrier to burning among O on Rh (with 0.44 of a layer, against the measured 0.5), and the mean absolute error was 0.18 eV (20% of the mean size) in rev-vdW-DF2, 0.33 (37%) in r²SCAN+rVV10, 0.18 (21%) in optB88-vdW and 0.27 (30%) in RPBE. These are too few for a pass.", "A lower arrangement may exist. A fragment that is no step's reactant has seldom had such a start.", "Of 161 random states and tops on covered faces, a search twice as long from another seed found one lower by over 0.1 eV for 29 (18%), by 1.12 eV at most, and only a higher one for 25. It found one for 1 of the 2 that had none.", "In 14 random cases with no spin in the narrower cells, VASP's r²SCAN+rVV10 gave the saddles' heights over their two ends within 0.008 eV of this program's on average (1.0% of their mean size), and 0.04 eV at worst."], "search": "The learned potential PET-MAD relaxed 56 starts, and then 32 changes to the lowest. Another learned potential relaxed the lowest again. DFT relaxed 5 of the proposed structures.", "reaction": "H2O(g) → O* + H2(g)", "its_energy_eV": {"covered": {"rev-vdW-DF2": 0.1, "r²SCAN+rVV10": 0.13, "optB88-vdW": 0.06, "RPBE": 0.49, "range": "0.43 eV, 221% of their mean size (0.07 eV without RPBE)", "signs": "agree"}, "clean": {"rev-vdW-DF2": -0.63, "r²SCAN+rVV10": -0.72, "optB88-vdW": -0.68, "RPBE": -0.18}}, "rise_from_the_clean_face_eV": {"rev-vdW-DF2": 0.73, "r²SCAN+rVV10": 0.85, "optB88-vdW": 0.74, "RPBE": 0.67, "range": "0.18 eV, 24% of their mean size (0.12 eV without RPBE)", "signs": "agree"}, "in_rev-vdW-DF2": {"bonded": "O to 3 Ru", "bonded_on_the_clean_face": "O to 3 Ru", "bonds_to_the_slab_Å": {"O1–Ru(s)": [2.02, 2.04, 2.04]}, "bader_charge_e": -0.77, "work_function_eV": {"the_layer_alone": 6.06, "with_it": 6.17}, "wavenumbers_cm-1": "323 340 566", "to_the_nearest_spectators_Å": ["O1–O(l) 3.12", "O1–O(l) 3.13", "O1–O(l) 4.04"], "structure_Å": "O1 0.00 0.00 1.34; Ru(s) 1.28 0.79 -0.03; Ru(s) 0.00 -1.40 -0.11; Ru(s) -1.26 0.84 -0.02; O(l) -2.60 1.72 1.19; O(l) 2.68 1.60 1.17; O(l) 2.61 -3.09 1.19"}, "notes": ["Some of the clean face's values are from a cell of another width."], "run_times": ["a search for a fragment's layers with the learned potential PET-MAD (137 atoms): 3,325 s on 16 vCPUs (AMD EPYC).", "anneals by molecular dynamics, and relaxations with a learned potential, and not DFT (112 atoms): 113 s on one shared H100.", "relaxations with a learned potential, and not DFT, 2 runs (112 to 113 atoms): 1 s each on one shared H100.", "rev-vdW-DF2 relaxation of a slab in our DFT code, 9 runs (112 to 113 atoms): 67 to 172 s each on 16 vCPUs (AMD EPYC, Intel Xeon).", "rev-vdW-DF2 single point on a slab in our DFT code, with a search for lower electronic states, 4 runs (112 to 113 atoms): 40 to 673 s each on 16 vCPUs (AMD EPYC).", "a search for a fragment's poses with the learned potential PET-MAD (101 atoms): 40 s on 16 vCPUs (AMD EPYC).", "a search for a fragment's poses among spectators with the learned potential PET-MAD (113 atoms): 107 s on 16 vCPUs (AMD EPYC).", "r²SCAN+rVV10 single point on a slab in our DFT code, with a search for lower electronic states, 2 runs (112 to 113 atoms): 228 to 294 s each on 16 vCPUs (AMD EPYC).", "optB88-vdW single point on a slab in our DFT code, with a search for lower electronic states, 2 runs (112 to 113 atoms): 80 to 107 s each on 16 vCPUs (AMD EPYC).", "RPBE single point on a slab in our DFT code, with a search for lower electronic states, 2 runs (112 to 113 atoms): 55 to 59 s each on 16 vCPUs (AMD EPYC).", "rev-vdW-DF2 force constants of an adsorbate by finite differences in our DFT code (113 atoms): 146 s on 16 vCPUs (AMD EPYC)."]}